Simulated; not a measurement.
{"formula": "Dy2Mo2O7", "space_group": "I4_1/a", "property": "surface energy and band edges", "of": {"face": "(1 1 2)", "terminations": ["DyO2 (out of DyMoO3), with 2 O at 1.55 Å beneath it as cut", "MoO (out of DyMoO3), with 2 O at 1.55 Å beneath it as cut"]}, "method": {"name": "r²SCAN+U (U = 2.7 eV on Mo) on a slab", "program": "our DFT code"}, "notes": ["The cut isn't flat, but goes round some atoms.", "The cut breaks 10.7 Dy–O (2.23 to 2.52 Å) and 8.0 Mo–O (2.00 to 2.07 Å) bonds per nm², for the two new faces together.", "The slab's two sides differ, so its energy and stress are their means, and any pair of numbers is in the order of the terminations.", "With a U, the d or f electrons at a face may have several states, and no other was sought.", "The slab is bare and stoichiometric. A learned potential (PET-OMat) chose its cut.", "The remaining notes are on the crystal's structure and ground state.", "Dy is calculated as trivalent, with its 4f electrons held in the core, so their moment and levels are left out. Its PAW file is pslibrary's, regenerated with an added f projector that was set by agreement with VASP.", "The gap in r²SCAN+U may be too narrow, but a U on Mo or W can also open a gap in a crystal that is really a metal.", "r²SCAN+U can choose the wrong magnetic order, or give one to a crystal that really has none.", "With a U, an order of the d orbitals can distort a crystal far more than it really does."], "caution": "Some of these results are doubtful; see the notes after them.", "structure": {"origin_choice": 2, "cell": {"a": 7.279, "c": 10.265}, "sites": [["Dy", "8c", 0, 0, 0], ["Mo", "8d", 0, 0, 0.5], ["O", "4a", 0, 0.25, 0.125], ["O", "8e", 0, 0.25, 0.4124], ["O", "16f", 0.211, 0.0335, 0.633]], "relaxed_in": "r²SCAN+U (U = 2.7 eV on Mo)", "starting_structure": "a calculated one from the Materials Project", "slab": {"atoms": 110, "thickness_A": 18.2, "surface_cell": {"a": 7.27, "b": 10.29, "gamma": 90.0}}}, "values": {"mean_surface_energy_J_per_m2": null, "ionisation_energy_eV": null, "electron_affinity_eV": null}, "ground_state": {"method": "r²SCAN+U", "program": "our DFT code", "energy_above_hull_meV_per_atom": 0, "magnetic_order_without_4f_moments": "ferromagnetic"}, "notes_on_the_results": {"notes": ["Those differ slightly, which adds to the error of any difference between the runs, and can by itself fail a check.", "As cut, the slab has an electric field inside, from a polar cut or from charge that passes between its sides, and it wasn't relaxed. Another termination of this face needn't have one. Such a field tilts a slab's levels, and makes its energy depend on its thickness. So its figures are unreliable, and none is given as a value.", "The remaining notes are on the crystal's structure and ground state.", "The crystal's relaxation began in space group Fd-3m with 22 atoms in the primitive cell, and didn't keep that symmetry.", "The gap depends on the magnetic order: on the k-points of the final runs in r²SCAN+U, an order with opposed spins at +9.0 meV per Mo has a gap about 0.3 eV wider than the given order's."], "on_the_method": {"known_error": "None applies, since it gives no value."}}, "run_times": {"this_property": ["The learned potential PET-OMat, first guess at the structure, which DFT may not use (22 atoms): 10 s on 4 vCPUs (AMD EPYC).", "The learned potential PET-OMat, screening and relaxations of candidate slabs, 6 runs: from 14 s (at most 96 atoms) to 7.8 min (at most 96 atoms, 8 faces) on 16 vCPUs (AMD EPYC), summing to 17 min.", "Our DFT code, r²SCAN+U single point, 14 runs (spin-polarised): from 19 s (22 atoms, 96 k-points) to 13 min (66 atoms, 64 k-points, cell with vacuum) on 16 vCPUs (AMD EPYC), summing to 36 min.", "Our DFT code, r²SCAN+U single point, 4 runs (spin-polarised, cell with vacuum): from 18 min (110 atoms, 48 k-points) to 45 min (176 atoms, 32 k-points) on 32 vCPUs (AMD EPYC), summing to 2.2 h.", "Our DFT code, r²SCAN+U relaxation in a fixed cell, 6 runs (spin-polarised): from 96 s (22 atoms, 120 k-points, 6 steps) to 23 min (110 atoms, 12 k-points, cell with vacuum, 15 steps) on 16 vCPUs (AMD EPYC), summing to 53 min.", "Our DFT code, r²SCAN+U single point with band energies, 2 runs (110 atoms, 12 k-points, bands at 17 k-points, spin-polarised, cell with vacuum): 7.0 to 7.1 min each on 16 vCPUs (AMD EPYC).", "Our DFT code, r²SCAN+U single point with band energies, 2 runs (22 atoms, bands at 1 k-point, spin-polarised): 15 s (3×3×3 k-mesh) and 21 s (4×4×4 k-mesh) on 4 vCPUs (AMD EPYC).", "Our DFT code, HSE06 single point with band energies, 2 runs (22 atoms, 3×3×3 k-mesh, bands at 2 k-points, spin-polarised): 2.2 to 3.1 min each on 16 vCPUs (AMD EPYC).", "Our DFT code, PBEsol+U single point, 2 runs (22 atoms, 2×2×2 k-mesh, spin-polarised): 10 to 12 s each on 4 vCPUs (AMD EPYC).", "Our DFT code, PBEsol+U search for the lowest filling of the orbitals (22 atoms, 2×2×2 k-mesh, spin-polarised, light settings): 56 s on 4 vCPUs (AMD EPYC).", "Our DFT code, HSE06 single point (66 atoms, 6 k-points, spin-polarised, cell with vacuum): 85 min on 32 vCPUs (AMD EPYC).", "Our DFT code, r²SCAN+U single point, 4 runs (spin-polarised, cell with vacuum): from 17 min (110 atoms, 12 k-points) to 66 min (176 atoms, 8 k-points) on 32 vCPUs, summing to 2.5 h.", "Together these used 230 vCPU-hours.", "These runs were for 6 cuts of its faces together."]}}